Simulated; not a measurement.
{"formula": "Na4PaNp3N8", "space_group": "R-3m", "property": "relaxed structure and formation energy", "method": {"name": "r²SCAN", "program": "dft", "known_error": "On compounds of Pa to Cm in our tests, with or without rVV10, it missed over 50 measured formation enthalpies by 0.07 to 0.08 eV per atom and 147 volumes by 2.2% on average. Its competing phases and elements may have used any of our builds."}, "notes": ["A learned potential took the relaxation's first steps, and DFT finished it. No distortion of lower symmetry was looked for, except any that an order of spins or orbitals brings, so the crystal may be unstable against one.", "The values with spin–orbit coupling rest on a further run, with no atom moved and the spins started along c. All the others leave it out. With Pa to Cm we haven't tested the coupling's effect on the formation energy against measurement, and it can differ much between functionals and between programs.", "In our tests the cohesive energies of Th to Cm missed by up to 1 eV per atom.", "A label such as Na1 counts that element's sites, in the structure's order.", "The formation energy is relative to bcc Na, tetragonal Pa, α-Np and N₂ molecules.", "Our list of phases has no other structure of this formula, so none was compared.", "Few compounds of Pa have been made, so a missing competing phase is likelier than usual.", "A partly filled 5f shell has several states in r²SCAN, and a calculation can end in one that is up to 0.1 eV per atom above the lowest, with another gap and another ranking of the magnetic orders. In our tests, r²SCAN's volumes for metals with moments on uranium, plutonium or americium ran from 6% too small to 15% too large.", "The moments on neptunium are the spins alone, without the orbital moment, which opposes the spin and is usually as large or larger. The real moments on neptunium, and their order, may be quite different, and in many such metals they vanish.", "Protactinium and neptunium have no stable isotopes, so this crystal is radioactive.", "Its two gaps alone don't show whether spin–orbit coupling has inverted the bands.", "r²SCAN can give a metal moments that are too large, or that the real one lacks, and can choose the wrong order."], "caution": "Some of these results are doubtful; see the notes after them.", "structure": {"cell": {"a": 7.024, "c": 16.831}, "sites": [["Na", "3a", 0, 0, 0], ["Na", "9e", 0.5, 0, 0], ["Pa", "3b", 0, 0, 0.5], ["Np", "9d", 0.5, 0, 0.5], ["N", "6c", 0, 0, 0.2277], ["N", "18h", 0.1647, 0.8353, 0.1055]], "relaxed_in": "r²SCAN", "before_relaxation": {"source": "a calculated one from the Alexandria database", "space_group": "R-3m", "cell": {"a": 7.034, "c": 16.97}, "sites": [["Na", "3a", 0, 0, 0], ["Na", "9e", 0.5, 0, 0], ["Pa", "3b", 0, 0, 0.5], ["Np", "9d", 0.5, 0, 0.5], ["N", "6c", 0, 0, 0.2268], ["N", "18h", 0.164, 0.836, 0.1067]]}}, "values": {"formation_energy_eV_per_atom": -1.198, "energy_above_hull_meV_per_atom": 28, "cohesive_energy_eV_per_atom": 5.08, "band_gap_eV": 0.0, "states_at_fermi_level_per_eV_per_atom": 0.15, "unenhanced_sommerfeld_coefficient_mJ_per_K2_per_mol_of_atoms": 0.35, "density_g_per_cm3": 7.94, "volume_Å3_per_atom": 14.98, "magnetic_order": "ferromagnetic", "kind_of_order_is_decided_in_this_method": false, "net_moment_μB_per_formula_unit": 6.0, "formation_energy_with_spin_orbit_eV_per_atom": -1.23, "band_gap_with_spin_orbit_eV": 0.07, "dimensions_of_bonding": 3, "is_polar": false, "nearest_neighbours_Å": {"Np–N": 2.26, "Pa–N": 2.3, "Na–N": 2.68}, "neighbours": {"Na1": "6 N at 2.68 Å [NaN₆ octahedron, angles 81 to 99°]", "Na2": "6 N at 2.70 Å [NaN₆ octahedron, angles 81 to 99°]", "Pa": "6 N at 2.30 Å, 6 Na at 3.46 Å and 6 Np at 3.51 Å [PaN₆ octahedron, angles 79 to 101°]", "Np": "6 N (4 at 2.26 and 2 at 2.27 Å), 6 Na at 3.46 Å, 2 Pa at 3.51 Å and 4 Np at 3.51 Å [NpN₆ octahedron, angles 79 to 101°]", "N1": "3 Np at 2.27 Å and 3 Na at 2.70 Å", "N2": "2 Np at 2.26 Å, 1 Pa at 2.30 Å and 3 Na (1 at 2.68 and 2 at 2.70 Å)"}, "shortest_distances_of_other_pairs_Å": {"Na–Na": 3.51}, "lowest_mixture_of_other_formulas": [{"formula": "NaNpN2", "space_group": "C2/m", "share_of_atoms": 0.75, "formation_energy_eV_per_atom": -1.157, "structure_is_from": "OQMD"}, {"formula": "NaPaN2", "space_group": "R-3m", "share_of_atoms": 0.25, "formation_energy_eV_per_atom": -1.435, "structure_is_from": "OQMD"}], "energy_above_that_mixture_meV_per_atom": 28}, "notes_on_the_results": {"notes": ["The hull is built from a list of measured and predicted phases of these elements, in the same method. Most of those were relaxed by a learned potential and then loosely by DFT, which in a few left the potential's cell as it was. Where a further search of such a phase's structure and magnetic order ended lower and lowers the hull, that result counts.", "The states at the Fermi level are averaged over about 0.1 eV. Its bands overlap so little that this average may be what gives it most of them, so they and the Sommerfeld coefficient are only rough.", "Through its 6 N, Na1 shares edges with 6 Na and 6 Np, and corners with 6 Pa. Through its 6 N, Na2 shares edges with 6 Na, 2 Pa and 4 Np, and corners with 6 Np. Through its 6 N, Pa shares edges with 6 Na and 6 Np, and corners with 6 Na. Through its 6 N, Np shares edges with 6 Na, 2 Pa and 4 Np, and corners with 6 Na.", "The magnetic order is undecided, since the lowest states are too close to rank with confidence.", "It has no gap, as the valence and conduction bands overlap, by at least 0.03 eV. DFT can miss strong correlation in the 5f bands of protactinium and neptunium, so the real states at the Fermi level may be quite different.", "Its bands, in r²SCAN, touch or overlap only slightly, and that functional can close a real gap."]}, "run_times": {"relaxation_and_ground_state": ["The learned potential PET-OMat, first guess at the structure, which DFT may not use (16 atoms): 9 s on 4 vCPUs (AMD EPYC).", "r²SCAN single point, 2 runs (16 atoms): 16 s (6×6×6 k-mesh, light settings) and 35 s (50 k-points, spin-polarised) on 4 vCPUs (AMD EPYC).", "r²SCAN single point, 18 runs (spin-polarised): from 19 s (16 atoms, 6×6×6 k-mesh, light settings) to 12 min (32 atoms, 108 k-points, light settings) on 16 vCPUs, summing to 67 min.", "r²SCAN single point (32 atoms, 512 k-points, spin-polarised): 36 min on 32 vCPUs (Intel Xeon).", "r²SCAN relaxation, 4 runs (spin-polarised): from 41 s (16 atoms, 108 k-points, 6 steps) to 1.9 h (32 atoms, 512 k-points, 2 steps) on 16 vCPUs, summing to 2.1 h.", "r²SCAN relaxation (32 atoms, 48 k-points, spin-polarised, 14 steps): 57 min on 32 vCPUs (Intel Xeon).", "r²SCAN relaxation, with its SCF unconverged, 2 runs (32 atoms, spin-polarised): 2.6 min (48 k-points) and 37 min (512 k-points) on 16 vCPUs (AMD EPYC).", "r²SCAN relaxation, out of memory (32 atoms, 512 k-points, spin-polarised): 6 s on 32 vCPUs (Intel Xeon).", "r²SCAN single point with band energies, 5 runs (16 atoms, 1,024 k-points, spin-polarised): from 49 s (bands at 30 k-points) to 2.6 min (bands at 362 k-points) on 16 vCPUs, summing to 8.0 min.", "r²SCAN single point with density of states (16 atoms, 80 k-points, 640-point k-mesh for the density of states, spin-polarised): 34 s on 16 vCPUs (Intel Xeon).", "r²SCAN+SOC single point with density of states (16 atoms, 80 k-points, 640-point k-mesh for the density of states): 3.9 min on 16 vCPUs (Intel Xeon).", "r²SCAN+SOC single point with band energies, 2 runs (16 atoms, 80 k-points): 2.1 min (bands at 14 k-points) and 7.5 min (with a search for the band edges over many further k-points) on 16 vCPUs (Intel Xeon).", "Together these used 118 vCPU-hours."]}}